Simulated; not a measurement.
{"material": "amorphous Hf₅₆Al₂₀Zr₁₇Nb₇ oxide", "nominal_atomic_percent": {"Al": 6.81, "Hf": 19.08, "Nb": 2.39, "O": 65.93, "Zr": 5.79}, "how_its_cells_were_made": "The learned potential PET-MAD-S 1.6 cooled 6 melts of about 99 atoms (starting temperature 4200 to 4500 K) at 92 to 99 K/ps, with its pressure corrected to DFT's, to 45% of their starting temperature, and then to 300 K in a few ps. VASP, in r²SCAN+rVV10 without spin, then relaxed each glass's atoms and volume at 0 K. Springs kept the hot anions from pairing. So fast a quench leaves more disorder than a real glass has, and the composition may really crystallise or unmix.", "cell": "Number 4 of 6. One cell's values scatter about the glass's.", "atoms_in_the_cell": {"Al": 6, "Hf": 19, "Nb": 2, "O": 64, "Zr": 6}, "structure": {"method": "A learned potential's quench, last relaxed in r²SCAN+rVV10 by our DFT code.", "cubic_cell_side_angstrom": 10.697, "positions_angstrom": {"Al": [[1.63, 0.19, 8.1], [3.11, 9.09, 3.25], [0.59, 3.61, 1.6], [3.5, 3.77, 2.14], [9.23, 0.69, 7.4], [5.46, 9.0, 4.99]], "Hf": [[7.21, 8.54, 8.15], [0.25, 3.23, 8.82], [8.88, 5.42, 7.55], [6.1, 1.61, 3.54], [4.51, 0.86, 6.29], [1.84, 1.5, 4.13], [8.56, 7.08, 4.69], [2.02, 1.35, 0.18], [9.25, 6.8, 10.43], [1.59, 6.15, 7.62], [5.74, 5.59, 8.76], [3.11, 5.26, 10.33], [9.33, 2.0, 4.35], [3.43, 6.09, 4.8], [2.23, 8.9, 0.28], [10.66, 9.67, 2.5], [0.33, 4.81, 5.09], [8.6, 4.72, 2.43], [7.62, 9.66, 2.78]], "Nb": [[8.06, 2.63, 10.13], [5.0, 2.49, 9.68]], "O": [[7.62, 6.5, 9.1], [1.7, 5.63, 3.77], [9.08, 4.15, 9.28], [5.05, 5.23, 5.44], [10.32, 6.47, 8.71], [1.62, 8.27, 2.71], [7.16, 5.82, 3.58], [3.69, 3.35, 0.36], [6.6, 1.39, 10.23], [5.1, 6.01, 0.04], [6.53, 3.8, 9.85], [4.01, 0.94, 10.59], [6.24, 0.3, 1.97], [10.23, 5.19, 1.0], [1.73, 1.87, 8.71], [7.64, 3.19, 3.68], [3.74, 9.32, 1.62], [3.83, 8.95, 9.82], [1.54, 4.7, 9.21], [4.25, 8.0, 4.09], [3.13, 1.95, 5.53], [5.91, 2.31, 5.51], [1.46, 8.24, 8.18], [10.47, 7.93, 0.97], [8.91, 1.93, 6.24], [3.09, 10.4, 7.31], [9.88, 6.07, 3.45], [2.17, 4.97, 6.07], [6.46, 9.43, 9.67], [2.05, 2.47, 2.32], [9.37, 8.66, 3.74], [5.01, 1.66, 8.07], [10.23, 3.55, 3.03], [5.19, 10.68, 4.45], [7.75, 6.01, 1.07], [0.06, 6.8, 6.14], [0.12, 10.54, 7.29], [8.78, 4.98, 5.48], [6.97, 4.64, 7.34], [4.32, 4.12, 8.82], [9.32, 1.62, 8.95], [0.53, 2.77, 5.09], [8.39, 7.34, 6.74], [8.42, 3.01, 1.15], [9.03, 10.14, 1.54], [0.45, 2.66, 0.15], [8.38, 9.89, 7.19], [5.59, 7.32, 7.77], [1.99, 4.72, 1.44], [5.37, 9.47, 6.69], [9.09, 8.54, 9.26], [1.44, 10.6, 1.44], [1.52, 10.38, 9.77], [6.97, 8.39, 4.42], [7.92, 0.58, 3.94], [2.45, 10.35, 4.19], [2.96, 7.37, 6.27], [4.24, 5.43, 2.67], [2.17, 6.92, 0.39], [3.39, 6.43, 8.65], [6.32, 8.42, 1.65], [4.7, 2.76, 2.88], [10.66, 0.62, 3.71], [10.64, 4.36, 7.17]], "Zr": [[5.32, 10.04, 0.4], [10.22, 8.47, 7.58], [3.77, 8.43, 7.81], [6.66, 4.18, 5.38], [5.87, 6.5, 1.87], [0.92, 6.44, 2.04]]}}, "density": {"method": "The volume that VASP's r²SCAN+rVV10 gave after the learned potential's quench.", "known_error": "It was 4% from the measured density (root mean square) in 45 oxide glasses and dense films.", "g_per_cm3": 7.2}, "thermal_conductivity": {"method": "Calculated by the harmonic theory of Allen and Feldman, in r²SCAN+rVV10 without spin, by our plane-wave PAW DFT code. That relaxed the cell's atoms again at its volume, to 0.003 eV/Å, and found its force constants by perturbation theory, at 500 eV and Γ. They were interpolated to 4×4×4 wavevectors, with the long-ranged forces of the Born charges. A mode's diffusivity sums its couplings to the others by the heat flux, and we gave that sum's delta function a Gaussian's standard deviation of 1.2 meV, which is four spacings of the lower half of the modes. The modes have Bose–Einstein statistics, and the structure is frozen at every temperature. Anharmonicity, the long free paths of sound waves, any electrons' heat and a film's interfaces are left out.", "known_error": "It usually reads low, and it failed its check on films. For about 55 bulk oxide glasses at room temperature, it gave a median 0.8 of the measured value, and 0.65 to 1.1 for eight in ten. About a quarter of those were measured as diffusivities, which we multiplied by our own heat capacities. For 19 oxide and nitride films the median was 0.8 too, but that range was 0.5 to 1.6, and it predicted the changes between one laboratory's films no better than assuming none. In–Zn and In–Ga–Zn oxides read 0.45 to 0.75, and no oxide of Hf or Zr could be checked. Other temperatures are nearly unchecked, and the cold values can be much lower still, as Si₃N₄'s was at 100 K.", "at_300_k_w_per_m_k": 0.795, "along_x_y_and_z_at_300_k_w_per_m_k": [0.873, 0.773, 0.739], "by_temperature_w_per_m_k": {"100 K": 0.376, "150 K": 0.53, "200 K": 0.647, "250 K": 0.733, "300 K": 0.795, "400 K": 0.875, "500 K": 0.92, "600 K": 0.948}}, "dielectric_response": {"method": "Perturbation theory in r²SCAN+rVV10 by our DFT code, on a shifted 2×2×2 mesh, with the ions' part from the harmonic modes at Γ. One soft mode can dominate that part in a cell.", "known_error": "These weren't themselves checked against measurements. In 356 oxide cells both constants were a median 2% above those of a method in VASP, whose static constant erred by about 25% against measured oxides. That one was 1.6 to 1.8 times too high for five of nine films with much La or Zr, and only 0.4 to 0.6 of the four highest measured constants, those of Nb₂O₅, SrTa₂O₆, LaLuO₃ and a bismuth borate.", "electronic_dielectric_constant": 4.08, "static_dielectric_constant": 16.9, "mean_born_charges_e": {"Al": 3.02, "Hf": 4.88, "Nb": 5.27, "O": -2.37, "Zr": 5.02}}, "run_times": ["r²SCAN+rVV10 relaxation, perturbation theory with a field and Allen–Feldman sums in our DFT code (97 atoms): 705 s on 16 vCPUs (AMD EPYC)."]}